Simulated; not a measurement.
{"formula": "Mn3Zn2Ga2", "space_group": "C2/m", "property": "magnetic ground state among collinear orders", "method": {"name": "r²SCAN", "program": "dft", "known_error": "On metals of V to Ni other than oxides and halides in our tests, it told rightly whether a magnet has a net moment or is an antiferromagnet in 82 of 96, made strong magnets' net moments 14% too large on average, and gave moments to 13 of 22 that have no magnetic order. Its competing phases and elements may have used any of our builds. Put on one zero, their energies agreed within 0.13 meV per atom in nine of ten, but about one magnetic run in fifty ended in another state."}, "notes": ["The moments are spins alone, and a site's is that within a sphere whose radius is about 0.4 of its atom's shortest bond.", "A label such as Mn1 counts that element's sites, in the structure's order.", "Moments that are too large can reverse the polarisation's sign, as they do in iron.", "In our tests r²SCAN made most magnetic metals' net moments too large, a few by over half. A weak moment can be several times too large, and even a large one may not be real.", "r²SCAN's large moments on Mn made several metals' volumes over 5% too large in our tests."], "caution": "Some of these results are doubtful; see the notes after them.", "structure": {"cell": {"a": 9.263, "b": 4.154, "c": 5.262, "beta": 97.9}, "sites": [["Mn", "2a", 0, 0, 0], ["Mn", "4i", 0.1489, 0, 0.5737], ["Zn", "4i", 0.2851, 0, 0.1244], ["Ga", "4i", 0.4384, 0, 0.7093]], "relaxed_in": "r²SCAN", "starting_structure": "a calculated one from the Alexandria database"}, "values": {"magnetic_order": "ferromagnetic", "kind_of_order_is_decided_in_this_method": true, "net_moment_μB_per_formula_unit": 10.27, "magnetisation_T": 1.19, "site_moments_μB": {"Mn1": 3.5, "Mn2": 3.59, "Zn": -0.07, "Ga": -0.12}, "spin_polarisation_at_fermi_level_percent": -22, "list_of_orders": [{"order": "parallel spins", "energy_meV_per_magnetic_atom": 0}, {"order": "spins opposed in all of the Mn2–Mn2 pairs at 2.76 Å, none of the Mn1–Mn2 pairs at 2.79 Å and none of the Mn2–Mn2 pairs at 2.96 Å", "energy_meV_per_magnetic_atom": 34}, {"order": "spins opposed in none of the Mn2–Mn2 pairs at 2.76 Å, none of the Mn1–Mn2 pairs at 2.79 Å and half of the Mn2–Mn2 pairs at 2.96 Å", "energy_meV_per_magnetic_atom": 41}]}, "ground_state": {"method": "r²SCAN", "program": "dft", "energy_above_hull_meV_per_atom": 72}, "notes_on_the_results": {"notes": ["By their coarse meshes of k-points, the list's energies can be several meV off.", "The polarisation is averaged over about 0.1 eV, and is negative since it favours the minority spin.", "This is the lowest state found from 14 collinear starts. The list's distances and energies, per Mn, are from rougher runs with fewer k-points, on the structure relaxed from parallel spins. One opposed order ends in a cell of another shape, which differs from this one by a strain of up to 13%, and lies 24 meV per Mn above this state. That isn't a coupling of the spins. The list leaves out further states, from +42 up."]}}